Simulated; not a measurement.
{"material": "amorphous InGaZnO₄", "defect": "Zr in place of In", "method": "These results are calculated by density functional theory, in the hybrid HSE06 unless a key names another functional. The film is modelled by 6 periodic cells, with no surface, which were chosen from 8 for a low energy and a wide gap. First the learned potential PET-MAD-S 1.6 quenched them from the melt at about 60 K/ps, with springs to keep hot anions from pairing. r²SCAN then aged each by keeping whichever of over 100 local disturbances lowered it, and r²SCAN+rVV10 relaxed it to zero stress. Plain r²SCAN then relaxed its atoms once more. Each site is a random In atom of a cell. The film only relaxes about the defect, and isn't melted or annealed with it, so an impurity that was there during growth may be bonded otherwise. Our plane-wave PAW DFT code relaxed each charge at fixed volume and spin, first in r²SCAN (500 eV) from distorted starts and from the neighbouring charges' structures, and then in HSE06 (450 eV) from the best of those, at the k-point (¼, ¼, ¼), with Γ too for the band edges. Spin–orbit coupling and zero-point motion are left out. Charged cells have Kumagai and Oba's correction, and vertical levels that of Gake et al., both in our own code, with the film's dielectric constants from perturbation theory in r²SCAN, at Γ in one to three of its cells.", "known_error": "In our tests, mostly on vacancies, H and main-group guests in oxides and nitrides, a site's thermodynamic level in HSE06 moved by 0.05 eV in VASP at the same structures (root mean square), by 0.2 in a cell four times as large, and by 0.2 with 60% more starts, which moved a mean of six sites by 0.1. Most hardly moved, and a few by 1 eV or more. Those starts moved HSE06's vertical levels by 0.4 eV, and formation energies in both HSE06 and r²SCAN by 0.2, apart from two sites in Si₃N₄. Where we compared them, HSE06's gaps of such cells lay from about 1.5 eV under measured ones (SiO₂ and AlN) to about 1 over (Nb₂O₅), so whether a level near an edge is in a real film's gap isn't settled.", "check_against_measurements": "In HSE06, eleven vertical levels in amorphous oxides were 0.9 eV from measured absorption, photoemission and detrapping energies (root mean square), which misses our bar of 0.6, though an absorption also has the attraction that these leave out. The error in a change was 1.2 eV, against 2.1 for predicting none. HSE06's thermodynamic levels in two silicate glasses failed against redox potentials in melts: under 80% of pairs were in order, and changes were worse than predicting none. A melt compensates each charge and these cells don't, and the errors follow the defect's charge, by about 1 eV for each unit.", "definitions": "A level is the Fermi level at which two relaxed charges are equal in energy, whatever barrier lies between them. A vertical level keeps the atoms of its first charge, and has no attraction between electron and hole. Each method's edges are its own highest filled and lowest empty levels of the same cell with nothing added. They can be tail states, and they and the film's own traps can lie on the miscoordinated atoms that a fast quench leaves. U is the level at which a charge gains an electron less that at which it loses one. It is given only at sites where every carrier is on or beside the defect, and the spin on the Zr changes in both steps with no bond between anions made or broken, so its mean needn't be the difference of the mean levels. A carrier counts as spread if under about half of it lies in a sphere of 15 atoms' volume. So small a cell can't hold a shallow, hydrogen-like state. A state with no unpaired electron is spin-restricted. Each method has its own state of each charge, which is the lowest that it found, except that one with a spread carrier has to be 0.7 eV lower to count, and one with a carrier trapped elsewhere 0.5 eV. Charges that weren't tried can be lower, as the film itself can trap further carriers. A bond is any contact within 0.45 Å of the covalent radii's sum that no third atom bridges at over 80°. Formation energies have the Fermi level at the method's own valence edge, and exchange atoms with ω-Zr and tetragonal In. They leave out what the glass itself gained, where undoing the defect shows a gain. If the Zr held all the change, its formal valence would be the charge plus 3. An atom's spin or share is that in its Voronoi cell.", "charges_tried": ["+1", "0", "−1"], "site": "3 of 6", "place_angstrom": [4.56, 4.21, 3.6], "bonds_of_the_In_that_was_there_in_r2scan": "O at 2.10, O at 2.10, O at 2.12, O at 2.26, O at 2.28, O at 2.33 Å", "the_host_cells_atoms_by_number_of_bonds_in_r2scan": {"Ga": {"4": 9, "5": 6}, "In": {"5": 5, "6": 10}, "O": {"3": 24, "4": 36}, "Zn": {"4": 10, "5": 5}}, "structure_before_relaxing_made_from_the_r2scan_host": {"lattice_angstrom": [[11.193, -0.262, -0.136], [-0.263, 10.803, -0.078], [-0.131, -0.079, 10.673]], "positions_angstrom": {"Ga1": [0.13, 7.38, 0.63], "Ga2": [2.57, 9.74, 6.59], "Ga3": [3.86, 1.04, 4.49], "Ga4": [5.54, 6.13, 0.78], "Ga5": [6.96, 1.76, 7.5], "Ga6": [9.32, 9.32, 11.38], "Ga7": [7.17, 3.53, 2.09], "Ga8": [4.3, 9.15, 3.38], "Ga9": [9.48, 0.46, 6.67], "Ga10": [1.56, 3.1, 3.45], "Ga11": [9.74, 8.74, 3.86], "Ga12": [3.21, 8.13, 0.65], "Ga13": [6.94, 7.1, 3.56], "Ga14": [5.36, 2.3, 10.32], "Ga15": [8.97, 8.47, 6.85], "In16": [2.09, 1.77, 6.79], "In17": [7.76, 2.2, 4.61], "In18": [4.68, 3.79, 7.03], "In19": [1.55, 6.71, 3.29], "In20": [4.29, 6.9, 5.77], "In21": [10.52, 3.91, 1.05], "In22": [0.8, 10.43, 9.0], "In23": [10.08, 5.67, 8.34], "In24": [3.47, 1.12, 1.37], "In25": [7.38, 5.16, 6.05], "In26": [1.71, 4.87, 6.41], "In27": [4.36, 10.01, 8.98], "In28": [6.05, 9.75, 5.97], "In29": [10.47, 2.58, 8.89], "O30": [6.67, 5.79, 10.16], "O31": [5.87, 8.57, 9.52], "O32": [6.16, 5.68, 4.44], "O33": [0.9, 1.2, 2.87], "O34": [2.98, 0.22, 8.07], "O35": [9.38, 7.53, 10.98], "O36": [10.04, 7.03, 6.79], "O37": [8.85, 4.21, 4.88], "O38": [2.71, 8.86, 9.72], "O39": [5.22, -0.16, 4.45], "O40": [5.42, 5.82, 7.2], "O41": [2.51, 4.77, 2.8], "O42": [8.6, 4.72, 1.95], "O43": [3.66, 4.84, 5.39], "O44": [9.15, 9.92, 8.02], "O45": [8.77, 7.16, 3.83], "O46": [5.62, 4.69, 1.85], "O47": [3.22, 7.77, 4.12], "O48": [0.42, 6.83, 9.6], "O49": [-0.2, 3.56, 3.12], "O50": [3.35, 2.34, 3.22], "O51": [8.77, 1.85, 7.92], "O52": [-0.13, 6.12, 1.99], "O53": [9.45, 4.27, 9.84], "O54": [0.45, 5.91, 4.91], "O55": [8.03, 5.49, 7.95], "O56": [7.86, 10.2, 0.2], "O57": [9.86, 1.55, 5.19], "O58": [4.2, 8.91, 6.79], "O59": [9.37, 9.59, 5.44], "O60": [5.9, 2.95, 8.68], "O61": [3.92, 3.08, 0.32], "O62": [7.15, 2.77, 0.35], "O63": [11.04, 4.04, 7.35], "O64": [5.83, 8.32, 4.36], "O65": [7.58, 0.6, 5.98], "O66": [0.3, 1.29, 7.91], "O67": [6.65, 3.17, 6.26], "O68": [9.58, 9.92, 2.47], "O69": [3.78, 6.37, 0.36], "O70": [10.19, 1.86, 0.18], "O71": [6.25, 0.13, 8.1], "O72": [2.97, 10.47, 2.74], "O73": [1.63, 8.0, 1.54], "O74": [8.46, 1.89, 2.61], "O75": [1.28, 3.08, 5.32], "O76": [-0.26, 9.97, 10.75], "O77": [1.03, 9.05, 7.35], "O78": [1.89, 1.07, 10.51], "O79": [2.33, 6.77, 6.89], "O80": [4.07, 2.02, 6.03], "O81": [2.71, 3.54, 7.93], "O82": [0.37, 8.59, 4.12], "O83": [4.63, 8.82, 1.57], "O84": [7.16, 8.22, 7.02], "O85": [6.14, 2.79, 3.45], "O86": [6.78, 7.31, 1.72], "O87": [5.08, 0.62, 0.07], "O88": [1.14, 3.99, 0.0], "O89": [2.34, 0.1, 5.33], "Zn90": [9.83, 5.36, 3.58], "Zn91": [2.28, 2.82, 9.67], "Zn92": [7.39, 9.79, 8.87], "Zn93": [10.49, 3.36, 5.53], "Zn94": [0.44, 1.03, 1.0], "Zn95": [2.74, 4.76, 0.84], "Zn96": [8.29, 6.26, 0.84], "Zn97": [6.44, 6.92, 8.48], "Zn98": [6.34, 9.05, 0.74], "Zn99": [7.48, 4.16, 9.4], "Zn100": [1.2, 10.24, 3.52], "Zn101": [8.39, 1.27, 0.77], "Zn102": [10.22, 1.29, 3.25], "Zn103": [0.48, 7.66, 5.94], "Zn104": [1.86, 7.53, 8.55], "Zr105": [4.56, 4.21, 3.6]}}, "gap_in_hse06_ev": 2.7, "gap_in_r2scan_ev": 1.5, "levels": [{"charges": "+1/0", "above_valence_edge_in_hse06_ev": null, "below_conduction_edge_in_hse06_ev": null, "notes_on_hse06": ["Here there is no value, as a carrier is spread over the cell at charge 0."]}, {"charges": "0/−1", "above_valence_edge_in_hse06_ev": null, "below_conduction_edge_in_hse06_ev": null, "notes_on_hse06": ["Here there is no value, as a carrier is spread over the cell at charge 0 and −1."]}], "states_in_hse06": [{"charge": "+1", "unpaired_electrons": 0, "lowest_of_the_charges_tried_at_fermi_levels": "throughout the gap", "formation_energy_in_r2scan_ev": -6.76, "correction_included_in_hse06_ev": 0.19, "bonds_of_the_added_Zr": "O at 2.04, O at 2.04, O at 2.05, O at 2.20, O at 2.21, O at 2.23 Å", "unpaired_electrons_tried_in_either_method": [0], "starts": {"HSE06": 1, "r²SCAN": 7}, "largest_force_ev_per_angstrom": 0.016, "relaxed_positions_of_atoms_that_moved_over_0.15_angstrom": {"Ga9": [9.34, 0.41, 6.58], "O32": [6.18, 5.55, 4.37], "O66": [0.47, 1.4, 8.06]}}, {"charge": "0", "unpaired_electrons": 1, "carriers": "some spread over the cell", "bonds_of_the_added_Zr": "O at 2.02, O at 2.07, O at 2.09, O at 2.10, O at 2.19, O at 2.26 Å", "atoms_with_most_spin": [{"atom": "In24", "spin": 0.03, "from_the_added_atom_angstrom": 3.9, "bonds": "O at 2.07, O at 2.07, O at 2.12, O at 2.23, O at 2.33 Å"}], "other_minima": [{"uncorrected_energy_over_this_in_hse06_ev": 0.08, "unpaired_electrons": 1}], "unpaired_electrons_tried_in_either_method": [1], "starts": {"HSE06": 2, "r²SCAN": 10}, "largest_force_ev_per_angstrom": 0.03, "relaxed_positions_of_atoms_that_moved_over_0.15_angstrom": {"Ga9": [9.31, 0.38, 6.57], "Ga10": [1.33, 2.7, 3.6], "Ga11": [9.67, 8.59, 3.86], "O32": [6.13, 5.55, 4.36], "O33": [0.7, 1.03, 2.96], "O41": [3.01, 5.25, 2.67], "O45": [8.7, 7.03, 3.87], "O47": [3.11, 7.94, 4.26], "O50": [3.21, 2.48, 3.26], "O59": [9.22, 9.51, 5.38], "O66": [0.47, 1.36, 8.11], "O68": [9.41, 9.79, 2.49], "O69": [3.86, 6.45, 0.17], "O72": [3.0, 10.62, 2.81], "O75": [1.2, 2.99, 5.42], "O85": [6.02, 2.8, 3.36], "Zn90": [9.92, 5.23, 3.59], "Zn93": [10.4, 3.24, 5.63], "Zn102": [9.96, 0.88, 3.28]}}, {"charge": "−1", "unpaired_electrons": 0, "carriers": "some spread over the cell", "bonds_of_the_added_Zr": "O at 2.02, O at 2.06, O at 2.09, O at 2.09, O at 2.20, O at 2.25 Å", "unpaired_electrons_tried_in_either_method": [0, 2], "starts": {"HSE06": 2, "r²SCAN": 11}, "largest_force_ev_per_angstrom": 0.027, "relaxed_positions_of_atoms_that_moved_over_0.15_angstrom": {"Ga10": [1.36, 2.73, 3.58], "O33": [0.73, 1.05, 2.94], "O41": [3.01, 5.26, 2.7], "O47": [3.13, 7.96, 4.27], "O50": [3.22, 2.49, 3.24], "O68": [9.41, 9.83, 2.52], "O69": [3.87, 6.46, 0.18], "O72": [3.01, 10.63, 2.8], "O88": [1.24, 4.09, 0.1], "Zn102": [9.99, 0.95, 3.28]}}]}